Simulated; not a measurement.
{"formula": "NaBa4Sb3O12", "space_group": "Im-3m", "property": "point defect", "of": {"defect": "Si on Sb's site"}, "method": {"name": "HSE06 supercell at one k-point, with the atoms held where r²SCAN left them after a search in PBEsol, and corrected for its size", "program": "VASP 6.6.1, with our DFT code for the band gap and the permittivities, and pydefect 0.10.1 for the correction", "known_error": "Only two deep acceptors' levels were checked, which were 0.06 and 0.13 eV deeper than measured; it binds localised holes less deeply than our study in r²SCAN, by up to 2 eV in the widest gaps."}, "notes": ["VASP then ran HSE06 on four of the defect's structures and on the perfect cell, with the atoms held. Those are the states that were stable in r²SCAN or might become so, and the hybrid hasn't tested any other charge. The valence-band top is the perfect cell's highest level, moved by r²SCAN's step from its k-point to the true top, and the gap of 3.6 eV is HSE06's by our DFT code. These values leave out spin–orbit coupling, which hardly changes the ground state's gap.", "This Si has no valence electron left to give once the defect's charge is −1, so at +1 the further holes are on the host's atoms. Only the nearest neighbours are listed, so longer bonds may be left out.", "The remaining notes are on the crystal's structure and ground state.", "The gap in r²SCAN is typically 20 to 30% too narrow, by our tests."], "caution": "Some of these results are doubtful; see the notes after them.", "values": {"host_band_gap_eV": 3.58, "stable_charges": [1, -1], "further_charges_may_be_stable": true, "transition_levels": [{"charges": "+1/-1", "above_valence_band_eV": 1.09, "below_conduction_band_eV": 2.49}]}, "structure": {"cell": {"a": 8.3}, "sites": [["Na", "2a", 0, 0, 0], ["Ba", "8c", 0.25, 0.25, 0.25], ["Sb", "6b", 0, 0.5, 0.5], ["O", "12d", 0.25, 0, 0.5], ["O", "12e", 0.2724, 0, 0]], "relaxed_in": "r²SCAN", "starting_structure": "a measured one from the Crystallography Open Database"}, "ground_state": {"method": "r²SCAN", "program": "our DFT code", "energy_above_hull_meV_per_atom": 0, "magnetic_order": "none"}, "notes_on_the_results": {"notes": ["Charges from +3 to −1 were calculated, in a supercell of 80 atoms whose images lie 11.7 Å apart. There, at one mean-value k-point, away from Γ, VASP relaxed 22 defect structures with PBEsol, and then, with r²SCAN, the best at each charge that the defect held. A relaxation stops, often at its first step in the second functional, once it is predicted to gain under 4 meV more in the first or 8 meV in the second, and that gain is counted. One that runs out of steps may have up to 50 meV left. The size correction (after Kumagai and Oba) uses a static permittivity of 23.", "As the Fermi level rises through the gap, the defect's charge goes from +1 to −1. (+1/−1) lies 1.09 eV above the valence-band top and 2.49 eV below the conduction-band bottom. It takes more than one electron at once, but there the charge 0 lies 0.02 eV higher, so near that a negative U isn't shown.", "Counting from the valence-band top, the study from r²SCAN's energies, in the same gap, has (+2/+1) at 0.04 eV; (+1/0) unsettled at 0.63 eV; (0/−1) at 1.38 eV. That study's energy at a charge of 0 isn't plain r²SCAN's, whose self-interaction tends to spread a carrier. The trapped hole's energy is taken from its orbital, as calculated in the same structure without that carrier. Not all of that study's levels are settled.", "At a charge of −1, it has 4 O at 1.63 to 1.73 Å, where Sb had 6 O at 1.89 to 2.08 Å (of which 2 O are now 2.69 Å away), and lies 0.5 Å off the site. At a charge of +1, it has 5 O at 1.62 to 1.83 Å, where Sb had 6 O at 1.89 to 2.08 Å (of which 1 O is now 2.72 Å away), and lies 0.5 Å off the site, and one O atom has moved 0.9 Å towards the defect's site, and two O have formed a bond of 1.54 Å.", "At a charge of +1, HSE06 leaves a force of 0.9 eV/Å, net of any in the perfect cell, on an atom, so that state might gain up to some tenths of an eV by relaxing. With self-interaction taken out, the study in r²SCAN traps a hole 1.38 eV from the valence-band top, at a charge of 0. Methods can differ by half an eV or more on such a carrier, even on one structure.", "HSE06 often makes so wide a gap too narrow, by a few tenths of an eV or, in the widest, by over 2 eV, so levels may lie further from one edge or both than is given, and one just inside the true gap may be missed."]}, "run_times": {"this_property": ["Our DFT code, r²SCAN single point (20 atoms, 32 k-points): 13 s on 4 vCPUs (Intel Xeon).", "Our DFT code, HSE06 single point (20 atoms, 32 k-points): 36 s on 16 vCPUs (Intel Xeon).", "Our DFT code, r²SCAN single point with band energies (20 atoms, 4×4×4 k-mesh, bands at 4 k-points): 13 s on 4 vCPUs (Intel Xeon).", "Our DFT code, r²SCAN DFPT Γ-point phonons, permittivity and Born charges with their ground state (20 atoms, 4×4×4 k-mesh, further k-points of its own for the field's response): 60 s on 16 vCPUs (Intel Xeon).", "pydefect, finite-size charge corrections, 36 runs: 2 to 7 s each on 4 vCPUs, summing to 99 s.", "Its runs, timed or not, include those on the perfect crystal, and the semilocal search for the defect's structures."]}}